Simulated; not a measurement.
{"series": "Core levels after adsorption of the hydrides of C, N, O and F on bare amorphous Al₂O₃", "what_changes": "the element", "about": "These values are gathered from the members' own records, and the series may have further members that aren't given here. A pair of members is compared in the methods that have both. The methods disagree on it if two put it in opposite orders, each by more than any stated margin, and it's otherwise too close to tell if one is within that margin. Signs are counted likewise. A percentage is null where the mean size is within the margin. Agreement between methods doesn't show that they're right.", "quantities": [{"quantity": "shift of the named atom's line from the free molecule's, in eV", "methods_and_checks": ["Plane-wave PAW DFT in VASP 6.6.1, as the difference of total energies with and without a core hole, corrected on a surface for the hole's periodic images. Each functional takes the same structure, which r²SCAN+rVV10 in our DFT code relaxed, mostly from a learned potential's proposal. Each element's binding energies are tied to one measured line, so the functionals' agreement on their size shows little, and it's their changes between members that test them. The runs have a frozen core, and on our test molecules r²SCAN's 2p shifts of Al, Si, P and S were on average 6 to 7% larger than all-electron PySCF's, by up to 0.6 eV, and some metals' were off by as large a share or more. A small shift whose initial- and final-state parts nearly cancel can be off by a larger one. A member with unlike atoms of an element gives the sort that its note names. Unless the quantity names an element, that atom can be of another element from one member to the next, as the one that binds comes first. Outside metals each face has its own zero, its vacuum level, so a change of binding energy between faces includes that of their potentials, and spectra wouldn't show it as it stands. Members can differ in their site and coverage, and their own records have the known errors."], "members": [{"member": "NH3", "note": "1s of N in NH3, bonded to 3 H, and to Al of the surface; counted from free NH3's N bonded to 3 H", "r²SCAN": 2.19, "HSE06": 2.25, "PBEsol": 2.07}, {"member": "H2O", "note": "1s of O in H2O, bonded to 2 H, and to Al of the surface; counted from free H2O's O bonded to 2 H", "r²SCAN": 0.15, "HSE06": 0.13, "PBEsol": -0.01}, {"member": "HF", "note": "1s of F in HF, bonded to H, and to Al of the surface; counted from free HF's F bonded to H; its sort is unchecked against measurements", "r²SCAN": -1.73, "HSE06": -1.81, "PBEsol": -1.86}], "agreement": {"margin": 0.1, "all methods": {"on_each_member's_sign": {"agree": 2, "disagree": 0, "too_close_to_tell": 1}, "on_each_pair's_order": {"agree": 3, "disagree": 0}}, "HSE06 against r²SCAN": {"on_each_member's_sign": {"agree": 3, "disagree": 0}, "on_each_pair's_order": {"agree": 3, "disagree": 0}, "mean_difference": -0.0133, "mean_absolute_difference_as_percent_of_the_mean_size": 3.9, "mean_absolute_difference_in_changes_between_members_as_percent_of_their_mean_size": 3.6}, "PBEsol against r²SCAN": {"on_each_member's_sign": {"agree": 2, "disagree": 0, "too_close_to_tell": 1}, "on_each_pair's_order": {"agree": 3, "disagree": 0}, "mean_difference": -0.137, "mean_absolute_difference_as_percent_of_the_mean_size": 10.1, "mean_absolute_difference_in_changes_between_members_as_percent_of_their_mean_size": 1.0}}}, {"quantity": "shift from the substrate's own line, of a surface atom that the species has changed, in eV", "methods_and_checks": ["Plane-wave PAW DFT in VASP 6.6.1, as the difference of total energies with and without a core hole, corrected on a surface for the hole's periodic images. Each functional takes the same structure, which r²SCAN+rVV10 in our DFT code relaxed, mostly from a learned potential's proposal. Each element's binding energies are tied to one measured line, so the functionals' agreement on their size shows little, and it's their changes between members that test them. The runs have a frozen core, and on our test molecules r²SCAN's 2p shifts of Al, Si, P and S were on average 6 to 7% larger than all-electron PySCF's, by up to 0.6 eV, and some metals' were off by as large a share or more. A small shift whose initial- and final-state parts nearly cancel can be off by a larger one. A member with unlike atoms of an element gives the sort that its note names. Unless the quantity names an element, that atom can be of another element from one member to the next, as the one that binds comes first. Outside metals each face has its own zero, its vacuum level, so a change of binding energy between faces includes that of their potentials, and spectra wouldn't show it as it stands. Members can differ in their site and coverage, and their own records have the known errors."], "members": [{"member": "NH3", "note": "2p3/2 of surface Al bonded to 3 O, and to N of the species", "r²SCAN": -0.63, "HSE06": -0.62, "PBEsol": -0.54}, {"member": "H2O", "note": "2p3/2 of surface Al bonded to 4 O, and to O of the species", "r²SCAN": 0.37, "HSE06": 0.38, "PBEsol": 0.35}, {"member": "HF", "note": "2p3/2 of surface Al bonded to 4 O, and to F of the species; its sort is unchecked against measurements", "r²SCAN": 0.58, "HSE06": 0.6, "PBEsol": 0.55}], "agreement": {"margin": 0.1, "all methods": {"on_each_member's_sign": {"agree": 3, "disagree": 0}, "on_each_pair's_order": {"agree": 3, "disagree": 0}}, "HSE06 against r²SCAN": {"on_each_member's_sign": {"agree": 3, "disagree": 0}, "on_each_pair's_order": {"agree": 3, "disagree": 0}, "mean_difference": 0.0133, "mean_absolute_difference_as_percent_of_the_mean_size": 2.5, "mean_absolute_difference_in_changes_between_members_as_percent_of_their_mean_size": 0.8}, "PBEsol against r²SCAN": {"on_each_member's_sign": {"agree": 3, "disagree": 0}, "on_each_pair's_order": {"agree": 3, "disagree": 0}, "mean_difference": 0.0133, "mean_absolute_difference_as_percent_of_the_mean_size": 8.9, "mean_absolute_difference_in_changes_between_members_as_percent_of_their_mean_size": 9.9}}}]}